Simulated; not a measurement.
{"material": "amorphous Si₃₁As₁₉Se₃₇Te₁₃", "nominal_atomic_percent": {"As": 19.0, "Se": 37.0, "Si": 31.0, "Te": 13.0}, "how_its_cells_were_made": "A learned potential (a NEP) cooled 6 melts of about 100 atoms (starting temperature 1200 K) at 0.7 K/ps, under 0.3 GPa, and another, PET-MAD, annealed them. VASP, in r²SCAN+rVV10 without spin, then relaxed each glass's atoms and volume at 0 K. The melts were cooled under a load, which was chosen to bring six trial glasses near their measured densities. So fast a quench leaves more disorder than a real glass has, and the composition may really crystallise or unmix.", "cell": "Number 1 of 6. One cell's values scatter about the glass's.", "atoms_in_the_cell": {"As": 18, "Se": 36, "Si": 30, "Te": 13}, "structure": {"method": "A learned potential's quench, last relaxed in r²SCAN+rVV10 by our DFT code.", "cubic_cell_side_angstrom": 14.439, "positions_angstrom": {"As": [[7.34, 0.31, 2.46], [2.23, 0.21, 8.01], [8.43, 9.36, 6.37], [10.35, 10.7, 9.65], [0.12, 4.08, 12.44], [6.15, 1.28, 9.25], [5.52, 3.89, 2.58], [0.14, 12.59, 13.12], [12.86, 4.54, 1.74], [3.02, 2.16, 6.74], [1.47, 13.31, 11.16], [7.45, 7.19, 3.04], [3.73, 14.22, 11.77], [1.25, 2.08, 4.89], [11.39, 8.64, 8.5], [8.17, 7.07, 9.79], [14.42, 3.51, 8.44], [1.18, 2.02, 13.32]], "Se": [[8.71, 2.26, 6.59], [13.72, 13.73, 2.11], [4.59, 3.57, 13.27], [4.63, 8.0, 8.17], [4.35, 8.54, 4.56], [3.91, 5.59, 2.03], [7.57, 13.36, 6.31], [4.52, 9.05, 1.13], [11.49, 11.31, 11.75], [7.55, 10.24, 8.43], [3.26, 9.32, 11.55], [11.32, 6.35, 11.93], [12.57, 10.55, 1.2], [10.42, 13.54, 0.09], [3.74, 0.78, 1.3], [13.1, 5.04, 5.54], [10.29, 12.65, 3.48], [5.02, 6.03, 11.03], [0.62, 11.05, 4.15], [8.34, 9.69, 14.18], [7.36, 5.99, 14.11], [0.04, 7.54, 3.17], [1.43, 6.86, 9.85], [9.54, 5.81, 6.32], [3.13, 3.28, 10.15], [14.12, 8.71, 12.73], [11.49, 9.34, 4.53], [4.66, 12.19, 8.61], [0.12, 10.44, 9.71], [7.15, 10.61, 3.32], [5.69, 12.18, 0.09], [10.61, 7.34, 0.95], [2.17, 5.5, 5.82], [6.03, 4.7, 7.47], [12.51, 1.11, 11.45], [0.11, 8.47, 6.59]], "Si": [[3.2, 2.12, 12.12], [5.22, 2.43, 0.67], [10.8, 9.96, 6.64], [0.28, 6.62, 5.25], [10.66, 4.39, 12.93], [12.5, 2.93, 12.88], [1.4, 1.94, 9.44], [7.49, 11.26, 1.17], [6.79, 1.0, 6.95], [8.29, 4.3, 7.54], [5.29, 13.61, 1.85], [9.07, 4.85, 9.69], [13.79, 9.22, 4.57], [5.09, 7.44, 2.65], [7.39, 5.14, 1.83], [1.1, 8.81, 10.97], [0.54, 3.92, 6.18], [0.04, 11.57, 1.98], [13.67, 10.76, 11.82], [11.75, 12.64, 1.73], [0.39, 0.99, 11.36], [8.33, 7.69, 0.88], [6.04, 6.41, 9.01], [3.59, 7.55, 10.15], [4.88, 10.2, 3.1], [10.74, 5.05, 0.77], [4.19, 14.31, 9.38], [6.91, 12.44, 8.29], [8.87, 13.06, 1.73], [9.33, 7.61, 7.79]], "Te": [[0.25, 5.53, 0.13], [3.89, 12.43, 3.63], [7.81, 13.9, 10.14], [9.4, 3.77, 2.47], [13.81, 0.49, 5.61], [4.96, 1.31, 5.24], [11.58, 5.15, 9.67], [7.37, 1.33, 0.05], [12.55, 2.14, 0.85], [12.59, 1.85, 7.75], [1.87, 11.44, 0.27], [8.63, 3.38, 11.69], [11.32, 12.18, 7.67]]}}, "density": {"method": "The volume that VASP's r²SCAN+rVV10 gave after the learned potential's quench.", "known_error": "It was about 4% under the measured density in 32 chalcogenide glasses and films.", "g_per_cm3": 3.69}, "thermal_conductivity": {"method": "Calculated by the harmonic theory of Allen and Feldman, in r²SCAN+rVV10 without spin, by our plane-wave PAW DFT code. That relaxed the cell's atoms again at its volume, to 0.003 eV/Å, and found its force constants by perturbation theory, at 300 eV and Γ. They were interpolated to 4×4×4 wavevectors, with the long-ranged forces of the Born charges. A mode's diffusivity sums its couplings to the others by the heat flux, and we gave that sum's delta function a Gaussian's standard deviation of 0.51 meV, which is four spacings of the lower half of the modes. The modes have Bose–Einstein statistics, and the structure is frozen at every temperature. Anharmonicity, the long free paths of sound waves, any electrons' heat and a film's interfaces are left out.", "known_error": "It usually reads low, and it failed its check on changes. For about 35 chalcogenide glasses and films at room temperature, it gave a median of about 0.75 of the measured value, and 0.6 to 1.15 for eight in ten. Most bulk selenides read about 0.7, as did Ge₂Sb₂Te₅, the best-measured film, while one laboratory's films and two Te-rich glasses mostly read high. It followed the changes among bulk Ge–Ga–Se glasses, but among like tellurides it did worse than assuming none. Other temperatures are unchecked, and many such glasses soften or crystallise below 600 K.", "at_300_k_w_per_m_k": 0.138, "along_x_y_and_z_at_300_k_w_per_m_k": [0.143, 0.178, 0.0931], "by_temperature_w_per_m_k": {"100 K": 0.116, "150 K": 0.126, "200 K": 0.132, "250 K": 0.136, "300 K": 0.138, "400 K": 0.14, "500 K": 0.142, "600 K": 0.142}}, "dielectric_response": {"method": "Perturbation theory in r²SCAN+rVV10 by our DFT code, on one shifted k-point, with the ions' part from the harmonic modes at Γ. One soft mode can dominate that part in a cell.", "known_error": "These weren't checked against measurements, and defect levels in a quenched cell's gap can inflate them. In 99 chalcogenide cells the electronic constant was a median 6% above that of a method in VASP, and the static one 9%.", "electronic_dielectric_constant": 5.93, "static_dielectric_constant": 7.27, "mean_born_charges_e": {"As": -0.12, "Se": -1.28, "Si": 1.84, "Te": -0.55}}, "run_times": ["r²SCAN+rVV10 relaxation, perturbation theory with a field and Allen–Feldman sums in our DFT code (97 atoms): 917 s on 16 vCPUs (AMD EPYC)."]}